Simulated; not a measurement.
{"series": "dissociative adsorption, as the site changes (reaction: PH₂C(CH₃)₃(g) → PH₂* + C(CH₃)₃*; crystal: Si; face: (001)-2×1; cover of the other sites: H)", "what_changes": "the site", "about": "These values are gathered from the members' own records, and the series may have further members that aren't given here. A pair of members is compared in the methods that have both. The methods disagree on it if two put it in opposite orders, each by more than any stated margin, and it's otherwise too close to tell if one is within that margin. Signs are counted likewise. A percentage is null where the mean size is within the margin. Agreement between methods doesn't show that they're right.", "quantities": [{"quantity": "the adsorption energy, in eV", "methods_and_checks": ["Plane-wave PAW DFT on slabs in the DFT code, with no zero-point terms. A learned potential proposed the structures, r²SCAN+rVV10 converged them, and any other method is a single point on those. This sort of step missed our check against measurements. Against 3 measured activation energies of hydrides' and HCl's sticking on Si(001) and Ge(001), with zero-point terms added and the lowest of our mechanisms for each, r²SCAN+rVV10 was off by 0.33 eV on average (98% of their mean size), and too low in each. On the same structures the error was 0.26 eV (77%) in HSE06-D3(BJ), 0.21 eV (62%) in rev-vdW-DF2, 0.19 eV (57%) in RPBE. An apparent activation energy of sticking is only a rough measure of the saddle's energy from the gas. RPBE has no dispersion term, so can put a state that dispersion binds, as it does a large adsorbed molecule, far too high. The methods' agreement is therefore also counted without it."], "members": [{"member": "at neighbouring atoms of two dimers in one row (bare Si and bare Si)", "r²SCAN+rVV10": -1.57, "HSE06-D3(BJ)": -1.78, "rev-vdW-DF2": -1.61, "RPBE": -0.66, "ωB97M-V": -1.87}, {"member": "at the two atoms of one dimer (bare Si and bare Si)", "r²SCAN+rVV10": -1.64, "HSE06-D3(BJ)": -1.83, "rev-vdW-DF2": -1.48, "RPBE": -0.59}], "agreement": {"margin": 0.03, "all methods but RPBE": {"on_each_member's_sign": {"agree": 2, "disagree": 0}, "on_each_pair's_order": {"agree": 0, "disagree": 1}}, "all methods": {"on_each_member's_sign": {"agree": 2, "disagree": 0}, "on_each_pair's_order": {"agree": 0, "disagree": 1}}, "HSE06-D3(BJ) against r²SCAN+rVV10": {"on_each_member's_sign": {"agree": 2, "disagree": 0}, "on_each_pair's_order": {"agree": 1, "disagree": 0}, "mean_difference": -0.2, "mean_absolute_difference_as_percent_of_the_mean_size": 12.5, "mean_absolute_difference_in_changes_between_members_as_percent_of_their_mean_size": 28.6}, "rev-vdW-DF2 against r²SCAN+rVV10": {"on_each_member's_sign": {"agree": 2, "disagree": 0}, "on_each_pair's_order": {"agree": 0, "disagree": 1}, "mean_difference": 0.06, "mean_absolute_difference_as_percent_of_the_mean_size": 6.2, "mean_absolute_difference_in_changes_between_members_as_percent_of_their_mean_size": 285.7}, "RPBE against r²SCAN+rVV10": {"on_each_member's_sign": {"agree": 2, "disagree": 0}, "on_each_pair's_order": {"agree": 0, "disagree": 1}, "mean_difference": 0.98, "mean_absolute_difference_as_percent_of_the_mean_size": 61.1, "mean_absolute_difference_in_changes_between_members_as_percent_of_their_mean_size": 200.0}}}, {"quantity": "the reaction energy, in eV", "methods_and_checks": ["Plane-wave PAW DFT on slabs in the DFT code, with no zero-point terms. A learned potential proposed the structures, r²SCAN+rVV10 converged them, and any other method is a single point on those. This sort of step missed our check against measurements. Against 3 measured activation energies of hydrides' and HCl's sticking on Si(001) and Ge(001), with zero-point terms added and the lowest of our mechanisms for each, r²SCAN+rVV10 was off by 0.33 eV on average (98% of their mean size), and too low in each. On the same structures the error was 0.26 eV (77%) in HSE06-D3(BJ), 0.21 eV (62%) in rev-vdW-DF2, 0.19 eV (57%) in RPBE. An apparent activation energy of sticking is only a rough measure of the saddle's energy from the gas. RPBE has no dispersion term, so can put a state that dispersion binds, as it does a large adsorbed molecule, far too high. The methods' agreement is therefore also counted without it."], "members": [{"member": "at neighbouring atoms of two dimers in one row (bare Si and bare Si)", "r²SCAN+rVV10": -2.77, "HSE06-D3(BJ)": -2.97, "rev-vdW-DF2": -2.74, "RPBE": -1.67, "ωB97M-V": -3.23}, {"member": "at the two atoms of one dimer (bare Si and bare Si)", "r²SCAN+rVV10": -2.79, "HSE06-D3(BJ)": -2.95, "rev-vdW-DF2": -2.56, "RPBE": -1.52}], "agreement": {"margin": 0.03, "all methods but RPBE": {"on_each_member's_sign": {"agree": 2, "disagree": 0}, "on_each_pair's_order": {"agree": 0, "disagree": 0, "too_close_to_tell": 1}}, "all methods": {"on_each_member's_sign": {"agree": 2, "disagree": 0}, "on_each_pair's_order": {"agree": 0, "disagree": 0, "too_close_to_tell": 1}}, "HSE06-D3(BJ) against r²SCAN+rVV10": {"on_each_member's_sign": {"agree": 2, "disagree": 0}, "on_each_pair's_order": {"agree": 0, "disagree": 0, "too_close_to_tell": 1}, "mean_difference": -0.18, "mean_absolute_difference_as_percent_of_the_mean_size": 6.5, "mean_absolute_difference_in_changes_between_members_as_percent_of_their_mean_size": null}, "rev-vdW-DF2 against r²SCAN+rVV10": {"on_each_member's_sign": {"agree": 2, "disagree": 0}, "on_each_pair's_order": {"agree": 0, "disagree": 0, "too_close_to_tell": 1}, "mean_difference": 0.13, "mean_absolute_difference_as_percent_of_the_mean_size": 4.7, "mean_absolute_difference_in_changes_between_members_as_percent_of_their_mean_size": null}, "RPBE against r²SCAN+rVV10": {"on_each_member's_sign": {"agree": 2, "disagree": 0}, "on_each_pair's_order": {"agree": 0, "disagree": 0, "too_close_to_tell": 1}, "mean_difference": 1.19, "mean_absolute_difference_as_percent_of_the_mean_size": 42.6, "mean_absolute_difference_in_changes_between_members_as_percent_of_their_mean_size": null}}}]}